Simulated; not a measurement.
{"fragment": "AlH(CH3)2", "formula": "AlC2H7", "face": "Al₃Ta(110)", "about": "Part of a network of reactions for the thermal atomic layer deposition of Al3Ta on itself. The slab was cut from the crystal at rev-vdW-DF2's lattice (a = 3.846, c = 8.550 Å), and is 8.1 Å thick, with its lowest 57% of atoms held and Al outermost. In rev-vdW-DF2 it had the lowest surface energy of 23 endings of 9 low-index faces that aren't polar, each in its smallest cell, at chemical potentials midway between those of the film's equilibria with its two neighbouring solids. In rev-vdW-DF2's tests of this slab with Cl, CO and an adatom, a finer k-mesh than the energies' moved an energy of adsorption by up to 0.01 eV (0.7%), a wider cell (where the site was the same) by 0.01 eV (0.6%), and more held layers by 0.04 eV (2.3%), where the percentages are of those energies' mean size.", "method": "Plane-wave PAW DFT. rev-vdW-DF2 made the structures and vibrations, from starts that learned potentials proposed, and r²SCAN+rVV10, optB88-vdW and RPBE are single points on those structures. optB88-vdW is close kin to rev-vdW-DF2, so their agreement shows little, and RPBE has no dispersion, so it binds large fragments too weakly. A star marks what is adsorbed. Each fragment is alone in its cell on a clean face, where a film that grows is crowded and rough. Energies are electronic, with no zero-point energy unless they say so. The slab is Al66Ta18, with its lowest 48 atoms held, in a cell of 1.40 nm² by 25 Å, with a dipole correction. Its k-mesh is 2×2 shifted for structures and 3×3 for energies, which are extrapolated from a Gaussian smearing of 0.2 eV. Each energy had a search for lower electronic states. rev-vdW-DF2's also tested for a magnet, and the other methods have spin only where it found one. Free molecules and solids were relaxed in rev-vdW-DF2 too, in cells and meshes of their own, and each method has one cutoff for them and the slab. Atoms count as bonded within 1.22 times the sum of their covalent radii plus 0.1 Å, and hollows of different stacking aren't told apart. Wavenumbers are with the slab held still, so by the reduced mass the stretch of a bond to one of its atoms is too low, by up to about half where that atom is much the lighter.", "search": "The learned potential PET-MAD relaxed 112 starts, which were made by bringing the free molecule down onto the face, and as that could put its centre on the slab, 48 more that were docked. It then tried 64 changes to the lowest. Another learned potential relaxed 144 more starts. DFT relaxed 2 of the proposed structures.", "known_errors": ["Against 9 binding energies of H, O and small molecules on Ru, Rh and Ir, derived from measurements, the mean absolute error was 0.33 eV (29% of the mean size) in rev-vdW-DF2, 0.49 (43%) in r²SCAN+rVV10, 0.33 (29%) in optB88-vdW and 0.29 (25%) in RPBE. In rev-vdW-DF2, all of them were too strong. RPBE's error is mostly that of NH₃ and two alkanes, which it binds too weakly or not at all. In rev-vdW-DF2, 7 differences between them of over 0.2 eV (0.61 on average) were 25% off, and 100% had the right sign. So rev-vdW-DF2 missed our pass mark (0.2 eV and 25%, with differences under 50% off and 85% right in sign). Trends between faces are barely tested. No measured case had a halogen, a precursor or a large ligand, or was on Mo or a compound.", "In all 26 whole reactions that were checked against tabulated enthalpies (of metal halides, carbonyls and RuO₄), all four methods put the way from the gaseous precursor to the film too far uphill, by a mean 1.6 to 1.9 eV a molecule (47% to 57% of the mean size). Their spread doesn't show this error, and how it's shared among the steps is unknown.", "A random 75 early fragments were searched again, about three times as hard and from another seed. In rev-vdW-DF2 that found a state over 0.1 eV lower (3% of a mean formation energy) in 6 of them, by at most 0.8 eV. The larger ones among them had had about 50 to 65 starts on PET-MAD, where later ones have 112."], "adsorption_energy_eV": {"reaction": "AlH(CH3)2(g) → AlH(CH3)2*", "rev-vdW-DF2": -1.7, "r²SCAN+rVV10": -1.96, "optB88-vdW": -1.65, "RPBE": -1.01, "range": "0.95 eV, 60% of their mean size (0.31 eV without RPBE)", "signs": "agree"}, "formation_energy_eV": {"reaction": "Al(solid) + 2 CH4(g) → AlH(CH3)2* + 0.5 H2(g)", "rev-vdW-DF2": 0.09, "r²SCAN+rVV10": 0.0, "optB88-vdW": -0.04, "RPBE": 0.8, "range": "0.84 eV, 361% of their mean size (0.13 eV without RPBE)", "signs": "differ"}, "desorption": {"about": "Whole, by detailed balance with an ideal gas, assuming that every collision sticks with no barrier, on 15 sites a nm². It may react sooner. The adsorbate's atoms vibrate harmonically on a rigid slab, with imaginary modes and those under 50 cm⁻¹ raised to that, which understates the entropy of what is loosely bound.", "°C": [200, 300, 400], "rev-vdW-DF2_zero_point_change_on_adsorbing_eV": 0.06, "free_energy_of_adsorption_at_10_Pa_eV": {"rev-vdW-DF2": [-0.28, 0.0, 0.28], "r²SCAN+rVV10": [-0.54, -0.25, 0.03], "optB88-vdW": [-0.23, 0.05, 0.33], "RPBE": [0.41, 0.69, 0.97]}, "log10_rate_constant_per_s": {"rev-vdW-DF2": [1.0, 4.0, 6.0], "r²SCAN+rVV10": [-1.7, 1.8, 4.2], "optB88-vdW": [1.5, 4.4, 6.4], "RPBE": [8.3, 10.0, 11.2], "range": [10.0, 8.2, 7.0], "range_without_RPBE": [3.2, 2.6, 2.2]}}, "in_rev-vdW-DF2": {"bonded": "Al to 2 Al and 1 Ta; C to 1 Al; H to 1 Al", "bonds_to_the_slab_Å": {"Al1–Al(s)": [2.62, 2.64], "Al1–Ta(s)": [2.82], "C6–Al(s)": [2.19], "H10–Al(s)": [1.73]}, "own_bonds_Å": {"Al1–C2": 1.97, "Al1–C6": 2.21, "Al1–H10": 1.8}, "bader_charge_e": -0.86, "bader_charges_e": {"Al1": 1.53, "C2": -0.7, "C6": -0.88}, "work_function_eV": {"clean": 4.01, "with_it": 3.94}, "d_band_centre_of_the_bonded_atoms_when_clean_eV": 0.47, "largest_move_of_a_slab_atom_Å": 0.14, "wavenumbers_cm-1": "66 101 112 125 160 170 205 213 286 385 538 576 620 645 657 666 1151 1175 1198 1358 1385 1387 1398 1405 2909 2913 2963 2982 2995 2998", "poses_and_their_eV_above_it_on_the_structures_mesh": [["Al to 2 Al and 1 Ta; C to 1 Al; H to 1 Al", 0.0], ["Al to 4 Al and 1 Ta; C to 1 Al; H to 1 Al", 0.11]], "structure_Å": "Al1 0.00 0.00 1.54; C2 0.22 1.17 3.11; H3 1.09 1.83 2.99; H4 0.37 0.60 4.05; H5 -0.66 1.81 3.25; C6 -1.48 -1.46 2.31; H7 -0.75 -1.48 3.14; H8 -2.35 -0.87 2.64; H9 -1.80 -2.51 2.25; H10 1.25 -1.27 1.75; Ta(s) -0.04 0.50 -1.23; Al(s) 1.41 -1.67 0.07; Al(s) -1.46 -1.66 0.12"}, "run_times": ["a search for a fragment's poses with the learned potential PET-MAD (94 atoms): 1,021 s on 16 vCPUs (Intel Xeon).", "relaxations with a learned potential, and not DFT (94 atoms): 26 s on one shared H100.", "rev-vdW-DF2 relaxation of a slab, 3 runs (84 to 94 atoms): 35 to 541 s each on 16 vCPUs (AMD EPYC, Intel Xeon).", "rev-vdW-DF2 single point on a slab, with a search for lower electronic states, 3 runs (84 to 94 atoms): 18 to 1,018 s each on 16 vCPUs (AMD EPYC, Intel Xeon).", "r²SCAN+rVV10 single point on a slab, with a search for lower electronic states, 2 runs (84 to 94 atoms): 126 to 213 s each on 16 vCPUs (AMD EPYC, Intel Xeon).", "optB88-vdW single point on a slab, with a search for lower electronic states, 2 runs (84 to 94 atoms): 29 to 85 s each on 16 vCPUs (AMD EPYC, Intel Xeon).", "RPBE single point on a slab, with a search for lower electronic states, 2 runs (84 to 94 atoms): 28 to 30 s each on 16 vCPUs (AMD EPYC).", "rev-vdW-DF2 force constants of an adsorbate by finite differences in the DFT code, 2 runs (94 atoms): 585 to 690 s each on 16 vCPUs (AMD EPYC)."]}